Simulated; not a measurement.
{"film": "Ni2Si", "face": "δ-Ni₂Si(100)", "precursor": "Ni(CH2CHCH2)2", "co_reactants": ["SiH3N(CH3)2"], "about": "A calculated cycle of thermal atomic layer deposition (ALD), in growth on one face of the film itself, so it says nothing of nucleation on another material. Its values are calculated, and use a measurement only where they say so. The precursor and the process may never have been tried, and volatility wasn't calculated. * marks an adsorbed species, (g) a gas and (s) a solid. Formulas show which atoms are joined, and no multiple bonds.", "caveat": "In rev-vdW-DF2's tests of this slab with Cl, CO and an adatom, a finer k-mesh than the energies' moved an energy of adsorption by up to 0.007 eV (0.5%), a wider cell (where the site was the same) by 0.009 eV (0.7%), and more held layers by 0.07 eV (5.0%), where the percentages are of those energies' mean size. The film is taken to be this form of the crystal, though it may grow in another, or be amorphous.", "series": ["Thermal ALD on δ-Ni₂Si(100) with SiH3N(CH3)2, in which the metal's precursor changes", "Thermal ALD on δ-Ni₂Si(100) from Ni(CH2CHCH2)2, in which the co-reactant changes", "Thermal ALD from Ni(CH2CHCH2)2 and SiH3N(CH3)2, in which the film or its face changes"], "conditions": "Ni(CH2CHCH2)2 at 10 Pa for 2 s, then SiH3N(CH3)2 at 100 Pa for 10 s, each followed by 5 s in vacuum.", "method": {"slab": "The slab was cut from the crystal at rev-vdW-DF2's lattice (a = 5.016, b = 3.715, c = 7.040 Å), and is 6.9 Å thick, with its lowest 44% of atoms held and Ni outermost. In rev-vdW-DF2 it had the lowest surface energy, by only 1 to 3%, of 57 endings of 9 low-index faces that aren't polar, each in its smallest cell, at chemical potentials midway between those of the film's equilibria with its two neighbouring solids.", "dft": "Plane-wave PAW DFT in our DFT code. Each adsorbed fragment and each step was calculated alone on a slab about 11 to 14 Å wide. Learned potentials proposed poses and paths, and rev-vdW-DF2 gave the structures and the adsorbates' harmonic vibrations. r²SCAN+rVV10, optB88-vdW and RPBE are single points on those. optB88-vdW is close kin to rev-vdW-DF2, so their agreement shows little. RPBE has no dispersion, and can leave a molecule unbound on those structures, which acts as a false barrier to its landing, so its kinetics means little for bulky precursors.", "network": "The steps were listed by rule: the loss of each ligand, the scissions of small fragments, chosen transfers of H and of ligands, and the ways to volatile products. A step outside that list may be faster. A metal complex or silane that any of our cycles doses is taken only in the pose in which it lands, even where a step makes it on the face. Some have a form that is lower by 0.2 to about 2 eV, so such a step can be far too slow. A larger ligand breaks down only by the one or two routes that a rough search with the learned potential PET-MAD found easiest, and takes H in one order. That choice matters: for one Ru precursor, adding other cycles' carbon fragments cut the growth 7 to 600 times, and the precursor's own deposition thousands of times.", "rates": "Harmonic transition-state theory, on the adsorbates' own modes less a saddle's lowest, with those under 50 cm⁻¹ raised to that, and ideal gases with their full entropy. There's no tunnelling, and equivalent paths count once. Diffusion and a molecule's landing in its adsorbed state are assumed to have no barrier. An atom joins or leaves a solid, with no barrier, as a bare adatom. On a flat face a lone one usually lies well above the solid, so the last ligand may leave more easily at a real step or island. A metal atom can also do so with one of the face's O, as at a kink, and in a further run with one halogen. Either can give etching, which may or may not be real. Where DFT's layers of a compound film's own elements, or of Al or Zn, gather into islands, atoms also pass straight between those and the solids, which can speed etching as well as growth, though a step's values are a lone adatom's. Other atoms first have to leave theirs.", "simulation": "Our own mean-field rate equations, with 15 sites a nm² and nothing fitted to measurements, ran from the clean face for up to 100 cycles. Residues can go on building up for thousands, so even a growth that isn't marked as still changing may later fall, or stop. By-products never return, one with a metal, Si or B but no C or H leaves no faster than its vapour pressure in that functional allows (where it isn't also a reactant, and the calculated solids and 100 Pa of O2 can make it up; RPBE's is often many powers of ten above the others', and can give false etching), and the face keeps its structure. In a cycle, residues stay on top and block the face, and a solid that their chemical potentials favour is only noted. The precursor was also run by itself, on the steps that all its cycles on this face share, and once more with its metal's carbides, nitrides, oxides and phosphides free to grow and one atomic layer of the film within reach. Any carbon of its own can also become graphite, with no barrier, in a third such run, and in no other. In those three its own O, and its N except on a nitride, are crowded as its other fragments are. No other solid has a surface of its own, so the model can miss the growth of an oxide that ends a real window. The cycles ended sooner only where they repeated exactly, or were very slow to integrate. Any others are marked as still changing if their deposit varied by over 5% plus 0.005 atoms a nm² in the last 30, unless they swing. A swing's mean can depend on the time steps. The metal and each calculated compound of the film's two elements can grow, with no barrier to nucleation or to mixing, though a bare metal atom reaches a compound only through its pure solid, and one atomic layer of the earlier film can react in each cycle, or in the whole of a reactant's run by itself. Many windows rest on that depth. Si or B that nothing takes up stays adsorbed, so its dose limits itself by assumption. Bare foreign adatoms that are under 1e-20 a site name no solid, unless the face also holds islands of them, or bare carbon chains.", "crowding": "A fragment's binding weakens as in DFT's layers of it, or of one with the same two or more atoms other than H, and steeply beyond the densest, which a small cell can make too sharp for a large ligand. Any other, and NH3, is raised by the layer's spreading pressure times its van der Waals footprint, and if it's volatile by at most its binding. Any attraction in DFT's layers is left out, unless single atoms gather into islands. A gas with a calculated vapour pressure counts as volatile above 1e-4 Pa, a sharp switch that can itself start or stop the growth. Only this cycle's own layers lend their curves, so another cycle on this face may crowd the same fragment differently. A molecule that may lie on top of the layer takes almost no room, so one that evaporates slowly can pile up past a layer. A metal complex's saddle is raised as its reactants are, and any other by the mean of its two sides. There are no hydrogen bonds between unlike species, so NH3 and H2O are hindered too much. In 5678 of our rev-vdW-DF2 calculations of a fragment or a saddle in a layer of another, made after this rule was chosen, the mean rise was 0.52 eV, and 0.80 eV by this rule, whose mean error was 0.50 eV (77% of the rises' mean size). 40% of those layers were of O, CO, Cl or F, and 75% on pure metals. A full layer can jam, since a step's products need their whole size in it, which can give a false lack of growth. Growth can be very sensitive to those sizes: making one residue 7% smaller cut one cycle's a hundredfold, and giving fragments that differ only in H their own sizes, in place of one, moved some onsets by over 200 K, in several functionals alike. The model also assumes that H crowds only H, that bare metal atoms crowd only each other, that a co-reactant's own O, N, halogen, Si, B, Al or Zn species crowd only each other (but for O beside a halide or oxide precursor), and that all the rest crowd each other. In DFT's layers those groups do crowd each other. The assumption stands in for a real layer's defects and for reactions on top of it, so the groups' amounts can add up to more than a real face holds. One further run has a single group. Where a layer was calculated in two cells, and its lone fragment binds more strongly in the wider one than in the narrower, that gain is left out, as is any smaller repulsion."}, "checks_against_measurements": ["This model missed our pass mark against published processes (70% of each outcome right, and temperatures within 50 K, better than guessing their median and 75% in order). So did an earlier version, whose cases guided its changes. It ran at its own doses, on flat faces, and is fitted to no case, but wasn't built blind to any. Growth counted, self-limited or not, at any temperature that the paper tried, unless one foreign solid stayed favoured. The figures are rev-vdW-DF2's. Its new cases are too few for a pass. Of 6 processes that grew the metal, it grew it in 3, but all of those are just old cases with one more dose. In 6 that grew an oxide or a nitride, it grew no metal, but nothing else either. For 7 precursors, its temperatures of decomposition were a mean 219 K from the published ones (42% of the absolute temperature; +162 K with its sign), or 120 K (23%; +40 K) if their carbon can become graphite, against 85 K for guessing their median. Many of the published ones are only upper bounds, and one is disputed. On the old cases, which are no test of the changes, it grew the metal in 19 of the 24 that did (RPBE in 4, and rev-vdW-DF2 in 2 if every adsorbate crowds every other), and wrongly in 3 of the 11 that didn't. It was off by 78 K (16%; +58 K) in 18 lowest reported temperatures of growth, against 47 K for guessing, and by 267 K (50%; +255 K) in 8 of decomposition, or 126 K (24%; +37 K) with graphite, against 86 K. Temperatures outside 50 to 650 °C count as those ends, and without graphite 9 of the 15 precursors didn't decompose below 650 °C. Most of the processes that grew the metal burn the ligands of Ru, Rh or Ir, and none confirms the model's growth from a chloride, or of a silicide or an aluminide.", "Against the tabulated enthalpies of 26 whole reactions of 12 precursors (halides, carbonyls and RuO₄), for each molecule of precursor, the mean absolute error was 1.57 eV (47% of the mean size) in rev-vdW-DF2, 1.59 (47%) in r²SCAN+rVV10, 1.94 (57%) in optB88-vdW and 1.76 (52%) in RPBE. Every one was too far uphill in every method, so the methods' spread doesn't show this error. VASP repeated three of them in all but RPBE, and was a further 0.05 to 0.36 eV uphill (2% to 13% of the error). In rev-vdW-DF2, 93 differences between them of over 0.3 eV (5.1 on average) were 15% off, and 95% had the right sign. So rev-vdW-DF2 missed our pass mark (0.5 eV and 15%). For 3 that burn two precursors' ligands, the mean absolute error was 5.53 eV (8.9% of the mean size) in rev-vdW-DF2, 4.46 (7.1%) in r²SCAN+rVV10, 5.67 (9.1%) in optB88-vdW and 4.88 (7.8%) in RPBE. So rev-vdW-DF2 missed our pass mark (the same).", "Against 15 barriers of small molecules on Ru, Rh, Ir and NiAl, derived from measurements (three are those of functionals that match molecular beams, one of them RPBE), the mean absolute error was 0.41 eV (46% of the mean size) in rev-vdW-DF2, 0.50 (55%) in r²SCAN+rVV10, 0.35 (39%) in optB88-vdW and 0.16 (18%) in RPBE. On average rev-vdW-DF2 put the 7 from the gas 0.56 eV (77%) too low, the 5 splittings on the surface 0.29 eV (31%) too low and the 3 recombinations 0.28 eV (22%) too high. In rev-vdW-DF2, 29 differences between them of over 0.2 eV (0.87 on average) were 58% off, and 86% had the right sign. So rev-vdW-DF2 missed our pass mark (0.2 eV and 25%, with differences under 50% off and 85% right in sign). RPBE met it. Trends between faces are barely tested. No measured case had a halogen, a precursor or a large ligand, or was on Mo or a silicide.", "Against 9 binding energies of H, O and small molecules on Ru, Rh and Ir, derived from measurements, the mean absolute error was 0.33 eV (29% of the mean size) in rev-vdW-DF2, 0.49 (43%) in r²SCAN+rVV10, 0.33 (29%) in optB88-vdW and 0.29 (25%) in RPBE. In rev-vdW-DF2, all of them were too strong. RPBE's error is mostly that of NH₃ and two alkanes, which it binds too weakly or not at all. In rev-vdW-DF2, 7 differences between them of over 0.2 eV (0.61 on average) were 25% off, and 100% had the right sign. So rev-vdW-DF2 missed our pass mark (0.2 eV and 25%, with differences under 50% off and 85% right in sign). Trends between faces are barely tested. No measured case had a halogen, a precursor or a large ligand, or was on Mo or a compound."], "this_network": {"fragments": 67, "steps": {"with a saddle": 107}, "layers": 16}, "how_steps_are_given": "Each functional's list is the reaction energy and the barrier (electronic, in eV), and log10 of the rate constant per second at 200, 300 and 400 °C. All are for the bare face, and count from reactants that lie apart, so crowding changes them. A rate is the constant times each reactant's coverage, and a landing's is for one site at its dose's pressure. The bonds and the prefactor are rev-vdW-DF2's, and the prefactor goes with the electronic barrier at 300 °C. The lists of fastest steps rank only scissions, chosen transfers and desorption, and not additions or most other reverse steps, which may be faster.", "cycle": {"simulation": "rev-vdW-DF2's at 125 °C", "outcome": "self-limited growth, off the film's composition, with solid C favoured", "its last cycle's balance for each Ni atom, to two figures, without traces but with side reactions, which an endless supply of gas can make huge": "Ni(CH2CHCH2)2(g) + 2 SiH3N(CH3)2(g) → NiSi2(s) + 1.9 CH3CHCH2(g) + 0.14 CH2CCH2(g) + 1.7 CH3NCH2(g) + 0.31 HCN(g) + 3.5 H2(g)", "route": "One closed route along that cycle's net flows, for one unit of NiSi2. Others run beside it, so its net reaction needn't be the balance.", "net": {"reaction": "Ni(CH2CHCH2)2(g) + 2 SiH3N(CH3)2(g) → NiSi2(s) + 2 CH3CHCH2(g) + 2 CH3NCH2(g) + 3 H2(g)", "electronic energy, and free energy at 200, 300 and 400 °C with each gas at 1 bar, in eV": {"rev-vdW-DF2": [-0.11, -2.92, -3.44, -3.97], "r²SCAN+rVV10": [0.11, -2.7, -3.22, -3.75], "optB88-vdW": [0.16, -2.64, -3.17, -3.69], "RPBE": [-0.26, -3.07, -3.59, -4.12]}, "agreement": "The functionals agree on the sign at 300 °C, where they differ by up to 0.42 eV, or 13% of its mean size.", "by_other_methods": {"about": "Enthalpy at 298 K, partly from measurement. The gases and the solid's free atoms are in each method, in Gaussians, with rev-vdW-DF2's vibrations. The atoms condense by their elements' measured enthalpies of sublimation (CRC Handbook, 2000), and a compound forms from its elements in rev-vdW-DF2. It has no spin–orbit coupling, whose lowering of a heavy atom would put deposition further downhill. No rate or simulation uses it. Against the tabulated enthalpies of 12 reductions of gaseous halides and oxides by H₂, the mean absolute error was 0.46 eV (20% of the mean size) in ωB97M-V, 0.55 (23%) in ωB97M(2) and 0.35 (15%) in CCSD(T). So ωB97M-V missed our pass mark (0.5 eV and 15%). On the 26 reactions by which the slabs' methods were checked, the mean absolute error was 0.72 eV (21% of the mean size) in ωB97M-V, 0.85 (25%) in ωB97M(2) and 0.32 (9.4%) in CCSD(T). On the 3 that burn ligands, the mean absolute error was 1.68 eV (2.7% of the mean size) in ωB97M-V, 1.68 (2.7%) in ωB97M(2) and 0.32 (2.1%) in CCSD(T) (on the 1 that gave a value). No scored case had Rh or Ir. The double hybrid ωB97M(2) can break down on Ni and Co complexes: it gives 4.0 eV for Ni(CO)4 → Ni + 4 CO, over twice CCSD(T)'s 1.9. No scored case had Co.", "enthalpy_at_25_°C_eV": {"CCSD(T)": -0.28, "ωB97M-V": -0.8, "ωB97M(2)": 0.91}}}, "doses": [{"dose": "Ni(CH2CHCH2)2", "sum": "Ni(CH2CHCH2)2(g) + CH3NC* + 2 Si* → NiSi2(s) + 2 CH3CHCH2(g) + CHNC*", "steps": [{"step": "Ni(CH2CHCH2)2(g) → Ni(CH2CHCH2)2*", "rev-vdW-DF2": [-3.05, 0.0, 3.8, 3.8, 3.8], "r²SCAN+rVV10": [-3.36, 0.0, 3.8, 3.8, 3.8], "optB88-vdW": [-2.93, 0.0, 3.8, 3.8, 3.8], "RPBE": [-1.37, 0.0, 3.8, 3.8, 3.8]}, {"step": "Ni(CH2CHCH2)2* → Ni(CH2CHCH2)* + CH2CHCH2*", "rev-vdW-DF2": [-0.34, 0.34, 9.6, 10.2, 10.6], "r²SCAN+rVV10": [-0.39, 0.33, 9.6, 10.2, 10.7], "optB88-vdW": [-0.33, 0.35, 9.4, 10.1, 10.5], "RPBE": [-0.48, 0.32, 9.8, 10.4, 10.8], "bonds_at_the_saddle": "Ni–C 2.66 Å", "log10_prefactor": 13.1}, {"step": "Ni(CH2CHCH2)* → Ni* + CH2CHCH2*", "rev-vdW-DF2": [0.02, 0.28, 10.0, 10.5, 10.9], "r²SCAN+rVV10": [0.21, 0.4, 8.8, 9.5, 10.0], "optB88-vdW": [-0.09, 0.2, 10.9, 11.3, 11.5], "RPBE": [-0.12, 0.23, 10.6, 11.0, 11.3], "bonds_at_the_saddle": "Ni–C 2.62 Å", "log10_prefactor": 13.0}, {"step": "CH3NC* → CH2NC* + H*", "rev-vdW-DF2": [0.57, 0.99, 3.4, 5.0, 6.1], "r²SCAN+rVV10": [0.59, 1.02, 3.1, 4.7, 5.9], "optB88-vdW": [0.58, 1.05, 2.7, 4.4, 5.6], "RPBE": [0.66, 1.1, 2.2, 4.0, 5.3], "bonds_at_the_saddle": "C–H 1.61 Å", "log10_prefactor": 13.7}, {"step": "CH2NC* → CHNC* + H*", "rev-vdW-DF2": [0.46, 0.74, 6.0, 7.2, 8.0], "r²SCAN+rVV10": [0.54, 0.83, 5.1, 6.4, 7.3], "optB88-vdW": [0.6, 0.87, 4.7, 6.0, 7.0], "RPBE": [0.56, 0.9, 4.3, 5.8, 6.8], "bonds_at_the_saddle": "C–H 1.78 Å", "log10_prefactor": 13.7}, {"step": "CH2CHCH2* + H* → CH3CHCH2*", "times": "2", "rev-vdW-DF2": [-0.22, 0.45, 8.0, 8.8, 9.4], "r²SCAN+rVV10": [-0.21, 0.44, 8.2, 9.0, 9.6], "optB88-vdW": [-0.3, 0.48, 7.7, 8.6, 9.2], "RPBE": [-0.34, 0.48, 7.7, 8.6, 9.2], "bonds_at_the_saddle": "C–H 1.58 Å", "log10_prefactor": 12.8}, {"step": "CH3CHCH2* → CH3CHCH2(g)", "times": "2", "rev-vdW-DF2": [1.38, 1.38, 3.0, 5.4, 7.0], "r²SCAN+rVV10": [1.55, 1.55, 1.2, 3.9, 5.8], "optB88-vdW": [1.37, 1.37, 3.1, 5.5, 7.1], "RPBE": [0.62, 0.62, 11.1, 12.1, 12.7], "log10_prefactor": 17.5}, {"step": "Ni* → Ni(s)", "reaction_energy_eV": {"rev-vdW-DF2": -0.06, "r²SCAN+rVV10": -0.2, "optB88-vdW": -0.02, "RPBE": 0.08}}, {"step": "1/2 Ni(s) + Si* → 1/2 NiSi2(s)", "times": "2", "reaction_energy_eV": {"rev-vdW-DF2": -0.05, "r²SCAN+rVV10": -0.16, "optB88-vdW": -0.03, "RPBE": 0.04}}]}, {"dose": "SiH3N(CH3)2", "sum": "2 SiH3N(CH3)2(g) + CHNC* → 2 CH3NCH2(g) + CH3NC* + 3 H2(g) + 2 Si*", "steps": [{"step": "SiH3N(CH3)2(g) → SiH3N(CH3)2*", "times": "2", "rev-vdW-DF2": [-2.26, 0.0, 5.0, 4.9, 4.9], "r²SCAN+rVV10": [-2.56, 0.0, 5.0, 4.9, 4.9], "optB88-vdW": [-2.16, 0.0, 5.0, 4.9, 4.9], "RPBE": [-1.14, 0.0, 5.0, 4.9, 4.9]}, {"step": "SiH3N(CH3)2* → SiH2N(CH3)2* + H*", "times": "2", "rev-vdW-DF2": [-0.45, 0.16, 12.8, 13.0, 13.1], "r²SCAN+rVV10": [-0.59, 0.13, 13.0, 13.1, 13.1], "optB88-vdW": [-0.29, 0.18, 12.6, 12.8, 13.0], "RPBE": [-0.5, 0.07, 13.0, 13.1, 13.1], "bonds_at_the_saddle": "Si–H 2.03 Å", "log10_prefactor": 14.4}, {"step": "SiH2N(CH3)2* → SiHN(CH3)2* + H*", "times": "2", "rev-vdW-DF2": [0.24, 0.25, 11.1, 11.5, 11.8], "r²SCAN+rVV10": [0.31, 0.31, 10.3, 11.0, 11.4], "optB88-vdW": [0.25, 0.27, 10.9, 11.4, 11.7], "RPBE": [0.19, 0.21, 11.6, 11.9, 12.2], "bonds_at_the_saddle": "Si–H 2.30 Å", "log10_prefactor": 13.8}, {"step": "SiHN(CH3)2* → SiN(CH3)2* + H*", "times": "2", "rev-vdW-DF2": [0.23, 0.27, 10.9, 11.4, 11.7], "r²SCAN+rVV10": [0.28, 0.32, 10.4, 11.0, 11.4], "optB88-vdW": [0.25, 0.3, 10.6, 11.1, 11.5], "RPBE": [0.18, 0.22, 11.4, 11.8, 12.1], "bonds_at_the_saddle": "Si–H 2.37 Å", "log10_prefactor": 13.8}, {"step": "SiN(CH3)2* → N(CH3)2* + Si*", "times": "2", "rev-vdW-DF2": [0.08, 0.84, 3.6, 5.1, 6.2], "r²SCAN+rVV10": [0.2, 0.92, 2.7, 4.3, 5.5], "optB88-vdW": [0.08, 0.84, 3.6, 5.1, 6.1], "RPBE": [0.29, 1.18, -0.1, 2.0, 3.6], "bonds_at_the_saddle": "N–Si 2.71 Å", "log10_prefactor": 12.5}, {"step": "N(CH3)2* → CH3NCH2* + H*", "times": "2", "rev-vdW-DF2": [0.38, 0.81, 6.6, 7.8, 8.7], "r²SCAN+rVV10": [0.4, 0.86, 6.0, 7.4, 8.3], "optB88-vdW": [0.43, 0.85, 6.1, 7.5, 8.4], "RPBE": [0.11, 0.67, 8.0, 9.0, 9.7], "bonds_at_the_saddle": "C–H 1.65 Å", "log10_prefactor": 14.9}, {"step": "CH3NCH2* → CH3NCH2(g)", "times": "2", "rev-vdW-DF2": [1.5, 1.5, 1.5, 4.1, 5.9], "r²SCAN+rVV10": [1.66, 1.66, -0.2, 2.6, 4.6], "optB88-vdW": [1.52, 1.52, 1.3, 3.9, 5.7], "RPBE": [0.82, 0.82, 8.8, 10.0, 10.9], "log10_prefactor": 17.3}, {"step": "CHNC* + H* → CH2NC*", "rev-vdW-DF2": [-0.46, 0.28, 9.9, 10.4, 10.8], "r²SCAN+rVV10": [-0.54, 0.29, 9.8, 10.4, 10.8], "optB88-vdW": [-0.6, 0.27, 9.9, 10.5, 10.9], "RPBE": [-0.56, 0.34, 9.2, 9.9, 10.4], "bonds_at_the_saddle": "C–H 1.78 Å", "log10_prefactor": 12.9}, {"step": "CH2NC* + H* → CH3NC*", "rev-vdW-DF2": [-0.57, 0.42, 8.3, 9.2, 9.7], "r²SCAN+rVV10": [-0.59, 0.42, 8.3, 9.1, 9.7], "optB88-vdW": [-0.58, 0.47, 7.8, 8.7, 9.4], "RPBE": [-0.66, 0.44, 8.2, 9.0, 9.6], "bonds_at_the_saddle": "C–H 1.61 Å", "log10_prefactor": 12.9}, {"step": "2 H* → H2*", "times": "3", "rev-vdW-DF2": [-0.04, 0.4, 9.3, 10.1, 10.7], "r²SCAN+rVV10": [-0.05, 0.37, 9.7, 10.4, 10.9], "optB88-vdW": [-0.09, 0.4, 9.4, 10.2, 10.7], "RPBE": [-0.01, 0.47, 8.7, 9.6, 10.2], "bonds_at_the_saddle": "H–H 1.59 Å", "log10_prefactor": 13.7}, {"step": "H2* → H2(g)", "times": "3", "rev-vdW-DF2": [0.58, 0.58, 9.0, 9.9, 10.6], "r²SCAN+rVV10": [0.73, 0.73, 7.4, 8.6, 9.5], "optB88-vdW": [0.52, 0.52, 9.7, 10.5, 11.1], "RPBE": [0.37, 0.37, 11.2, 11.7, 12.1], "log10_prefactor": 15.0}]}]}, "competing_reactions": {"fastest_steps_of_each_reactant_and_ligand": {"Ni(CH2CHCH2)2*": [{"step": "Ni(CH2CHCH2)2* → Ni(CH2CHCH2)* + CH2CHCH2*", "values": "as above"}, {"step": "Ni(CH2CHCH2)2* → Ni(CH2CHCH2)(CH2CHCH)* + H*", "rev-vdW-DF2": [0.28, 0.75, 6.2, 7.4, 8.2], "r²SCAN+rVV10": [0.25, 0.75, 6.2, 7.4, 8.2], "optB88-vdW": [0.36, 0.83, 5.4, 6.7, 7.7], "RPBE": [0.33, 0.82, 5.5, 6.8, 7.7], "bonds_at_the_saddle": "C–H 1.81 Å", "log10_prefactor": 14.0}, {"step": "Ni(CH2CHCH2)2* + H* → Ni(CH2CHCH2)* + CH3CHCH2*", "rev-vdW-DF2": [-0.56, 0.81, 4.2, 5.7, 6.8], "r²SCAN+rVV10": [-0.59, 0.91, 3.2, 4.8, 6.0], "optB88-vdW": [-0.64, 0.78, 4.5, 6.0, 7.0], "RPBE": [-0.82, 0.84, 3.8, 5.4, 6.5], "bonds_at_the_saddle": "Ni–C 2.14 Å, C–H 1.65 Å", "log10_prefactor": 12.8}, {"step": "Ni(CH2CHCH2)2* → Ni(CH2CHCH2)2(g)", "rev-vdW-DF2": [3.05, 3.05, -14.1, -8.5, -4.6], "r²SCAN+rVV10": [3.36, 3.36, -17.5, -11.3, -7.0], "optB88-vdW": [2.93, 2.93, -12.8, -7.4, -3.7], "RPBE": [1.37, 1.37, 3.8, 6.3, 8.0], "log10_prefactor": 18.3}], "SiH3N(CH3)2*": [{"step": "SiH3N(CH3)2* → SiH2N(CH3)2* + H*", "values": "as above"}, {"step": "SiH3N(CH3)2* → N(CH3)2* + SiH3*", "rev-vdW-DF2": [-0.28, 0.89, 3.4, 5.1, 6.3], "r²SCAN+rVV10": [-0.41, 0.93, 3.0, 4.7, 6.0], "optB88-vdW": [-0.17, 0.89, 3.4, 5.1, 6.3], "RPBE": [-0.08, 1.05, 1.7, 3.7, 5.1], "bonds_at_the_saddle": "N–Si 2.17 Å", "log10_prefactor": 13.0}, {"step": "SiH3N(CH3)2* → SiH3N(CH3)2(g)", "rev-vdW-DF2": [2.26, 2.26, -4.7, -0.6, 2.3], "r²SCAN+rVV10": [2.56, 2.56, -7.9, -3.2, 0.0], "optB88-vdW": [2.16, 2.16, -3.6, 0.3, 3.0], "RPBE": [1.14, 1.14, 7.2, 9.2, 10.6], "log10_prefactor": 19.3}], "CH2CHCH2*": [{"step": "CH2CHCH2* → CH2CHCH* + H*", "rev-vdW-DF2": [0.63, 0.92, 4.5, 5.9, 7.0], "r²SCAN+rVV10": [0.54, 0.92, 4.5, 5.9, 7.0], "optB88-vdW": [0.7, 0.98, 3.8, 5.3, 6.5], "RPBE": [0.73, 1.1, 2.5, 4.3, 5.6], "bonds_at_the_saddle": "C–H 1.99 Å", "log10_prefactor": 14.0}, {"step": "CH2CHCH2* → CH2CCH2* + H*", "rev-vdW-DF2": [0.74, 1.2, 1.6, 3.5, 4.9], "r²SCAN+rVV10": [0.72, 1.16, 2.0, 3.9, 5.2], "optB88-vdW": [0.85, 1.36, -0.1, 2.1, 3.7], "RPBE": [0.84, 1.43, -0.9, 1.5, 3.1], "bonds_at_the_saddle": "C–H 1.89 Å", "log10_prefactor": 14.1}, {"step": "CH2CHCH2* → CH2CH* + CH2*", "rev-vdW-DF2": [0.84, 1.21, 0.1, 2.2, 3.8], "r²SCAN+rVV10": [0.72, 1.18, 0.4, 2.5, 4.0], "optB88-vdW": [0.83, 1.28, -0.6, 1.6, 3.3], "RPBE": [0.9, 1.32, -1.1, 1.3, 2.9], "bonds_at_the_saddle": "C–C 2.10 Å", "log10_prefactor": 12.9}]}, "the_precursor_alone": {"about": "One dose and purge of the precursor on the clean face at 400 °C, in rev-vdW-DF2's simulation.", "gases_given_off_less_taken_up_per_nm2": {"CH2CCH2(g)": 200000, "Ni(CH2CHCH2)2(g)": -170000, "CH3CHCH2(g)": 150000, "H2(g)": 25000, "C2H2(g)": 520, "C2H4(g)": 26, "CH4(g)": 13}, "left_on_each_nm2": {"Ni*": 3.9, "C2*": 3.6}, "one_of_its_routes": "Ni(CH2CHCH2)2(g) → Ni(s) + CH3CHCH2(g) + CH2CCH2(g)", "steps": [{"step": "Ni(CH2CHCH2)2(g) → Ni(CH2CHCH2)2*", "values": "as above"}, {"step": "Ni(CH2CHCH2)2* → Ni(CH2CHCH2)* + CH2CHCH2*", "values": "as above"}, {"step": "CH2CHCH2* → CH2CCH2* + H*", "values": "as above"}, {"step": "Ni(CH2CHCH2)* + H* → Ni* + CH3CHCH2*", "note": "Its top is the highest of several saddles.", "rev-vdW-DF2": [-0.2, 0.44, 8.1, 9.0, 9.6], "r²SCAN+rVV10": [0.0, 0.43, 8.3, 9.1, 9.7], "optB88-vdW": [-0.39, 0.49, 7.7, 8.6, 9.2], "RPBE": [-0.45, 0.47, 7.8, 8.7, 9.3], "bonds_at_the_saddle": "Ni–C 2.01 Å, C–H 1.52 Å", "log10_prefactor": 12.9}, {"step": "CH3CHCH2* → CH3CHCH2(g)", "values": "as above"}, {"step": "CH2CCH2* → CH2CCH2(g)", "rev-vdW-DF2": [1.75, 1.75, -0.7, 2.4, 4.6], "r²SCAN+rVV10": [1.97, 1.97, -3.0, 0.5, 2.9], "optB88-vdW": [1.63, 1.63, 0.6, 3.5, 5.5], "RPBE": [0.88, 0.88, 8.6, 10.1, 11.1], "log10_prefactor": 17.8}, {"step": "Ni* → Ni(s)", "values": "as above"}]}, "by_thermodynamics": {"about": "Each reactant's most favourable overall reaction by itself or with the film, whatever its rate, among the calculated solids and this network's gases, by rev-vdW-DF2's free energy at 300 °C.", "Ni(CH2CHCH2)2": {"reaction": "12/7 Ni2Si(s) + Ni(CH2CHCH2)2(g) → 1/7 Ni31Si12(s) + 7/2 C(s) + 5/2 CH4(g)", "electronic energy, and free energy at 200, 300 and 400 °C with each gas at 1 bar, in eV": {"rev-vdW-DF2": [-4.05, -4.83, -4.98, -5.12], "r²SCAN+rVV10": [-4.15, -4.93, -5.08, -5.22], "optB88-vdW": [-4.08, -4.86, -5.01, -5.15], "RPBE": [-3.46, -4.24, -4.39, -4.53]}, "agreement": "The functionals agree on the sign at 300 °C, where they differ by up to 0.69 eV, or 14% of its mean size."}, "SiH3N(CH3)2": {"reaction": "SiH3N(CH3)2(g) → 1/4 Si3N4(s) + 1/4 SiC(s) + H2(g) + 7/4 CH4(g)", "electronic energy, and free energy at 200, 300 and 400 °C with each gas at 1 bar, in eV": {"rev-vdW-DF2": [-2.97, -3.84, -4.0, -4.16], "r²SCAN+rVV10": [-3.24, -4.11, -4.27, -4.43], "optB88-vdW": [-3.0, -3.87, -4.04, -4.19], "RPBE": [-2.63, -3.5, -3.66, -3.82]}, "agreement": "The functionals agree on the sign at 300 °C, where they differ by up to 0.61 eV, or 15% of its mean size."}}, "decomposition_in_the_gas": {"method": "Single points in Gaussian bases in our DFT code, on PBE0-D3(BJ) structures, for the single steps that a search with the learned potential OrbMol-v2 found likeliest. Saddles have transition-state theory's rates, and bonds that break without one a ceiling, from rejoining at every collision. The rates are for 10 Pa of the vapour in 100 Pa of N2, and are forward ones alone, so less is lost where the products rejoin. Surfaces, chains and routes of several steps aren't counted, and can be far faster. Against 5 measured rates of silanes' and aluminium alkyls' eliminations at high pressure, the rates were off by a mean factor of 18.1 in ωB97M-V, 19.8 in PBE0-D3(BJ) and 86.0 in r²SCAN-D4. As free-energy barriers, in ωB97M-V, 8 differences between them of over 0.2 eV (0.68 on average) were 29% off, and 100% had the right sign. So ωB97M-V missed our pass mark (tenfold, with differences under 50% off and 85% right in sign). No transition metal's rate was checked, nor the slowing at low pressure. These rates aren't in the simulation.", "Ni(CH2CHCH2)2": {"fastest_at_400_°C": "Ni(CH2CHCH2)2 → Ni + CH2CHCH2CH2CHCH2", "doubts": ["Some of these results are doubtful; see the notes after them."], "log10 of a ceiling on the calculated channels' forward rate per second at 200, 300 and 400 °C": {"ωB97M-V": [-9.1, -4.5, -1.2], "PBE0-D3(BJ)": [-11.0, -6.0, -2.5], "r²SCAN-D4": [-18.6, -11.8, -7.0], "ωB97M(2)": [-25.7, -17.7, -12.1], "CCSD(T)": [-18.4, -12.1, -7.7]}, "notes_on_the_results": {"doubts": ["The fastest channel, Ni(CH2CHCH2)2 → Ni + CH2CHCH2CH2CHCH2, needs a change of spin, so its real rate may be lower by many powers of ten.", "ωB97M-V's energy of Ni(CH2CHCH2)2 → Ni + CH2CHCH2CH2CHCH2 is 84 kJ/mol below CCSD(T)'s 334 (both electronic), so the main value is unsure.", "The energy of Ni(CH2CHCH2)2 → Ni + CH2CHCH2CH2CHCH2 by ωB97M(2) lies 66 kJ/mol outside the other functionals' 250 to 357 (all electronic). Either side may be wrong."]}}, "SiH3N(CH3)2": {"fastest_at_400_°C": "SiH3N(CH3)2 → SiHN(CH3)2 + H2", "log10 of the calculated channels' forward rate per second at 200, 300 and 400 °C": {"ωB97M-V": [-14.8, -9.8, -6.3], "PBE0-D3(BJ)": [-13.4, -8.7, -5.3], "r²SCAN-D4": [-12.9, -8.3, -4.9], "ωB97M(2)": [-15.8, -10.6, -7.0], "CCSD(T)": [-15.0, -10.0, -6.5]}}}}, "simulated_growth": {"about": "Simulated every 25 °C. Growth is the metal's atoms a nm² in the last cycle, and counts from 0.15. It's unlimited, as in chemical vapour deposition, if it's over 30 or if a dose of the precursor by itself still deposits over a quarter as much after 200 to 1,900 s of it, on the shared steps, which lack any traps or routes that this cycle's add. That deposit may then still be changing, by tenfold or more. What one reactant deposits otherwise is named at about that share, and etching is a net loss of the metal. Such rates assume an endless supply of gas. Self-limited growth needn't be saturated, since the cycle may clear the residues that stop a reactant by itself. A window is where growth is self-limited, the metal's share of the deposit is within 9 at.% of the film's, the precursor doesn't go on depositing with its residues, and no foreign solid is named. One is named only if it's favoured at the end of every dose (in unlimited growth, of the precursor's), among the elements and the incomplete set of compounds, nearly all binary, that were calculated. The face also has to hold over one atom a nm² of each of its foreign elements, even if only in whole ligands, so a solid may be favoured within a window too. Of several, the one that gains most for each of its atoms is named, though another may be more stable. Wherever growth passed those tests as self-limited, up to five cycles were also run with the precursor's dose 100 times as long, and likewise with that of any co-reactant with Al or Zn. The precursor's part of a deposit is its metal, and that co-reactant's is all the rest. Unless that part was then under 4.5 atoms a nm², or under 7.5 times the usual growth, whole runs followed with the dose 10 and 100 times as long, and one that swings gives its mean. A rise from one length to the next is steep if each usual dose's length adds over 0.15 atoms a nm², and over a quarter of the usual growth. Growth doesn't count as self-limited where that part passes 45 atoms a nm² (80 for the precursor on a metal, with a co-reactant of Si or B, or with one of Al or Zn where the precursor alone deposits under 0.15) with or after a steep rise, even if it then levels off. Where the hundredfold dose gave under 45, but over 13.5 and over 22.5 times the usual growth, a dose 1,000 times as long was run too, which counts only if its own rise is steep. All those runs start from the clean face, which a longer dose can poison sooner, so a rise can be missed. The amounts are given up to 400 °C, and not for the further runs. All four functionals put every checked deposition from a halide, a carbonyl or RuO4 too far uphill, by about half of its enthalpy's mean size, so a lack of growth, or etching, may be false even where they agree.", "doubt": "Any metal from the precursor by itself grows at this compound face's rates, though it would soon cover the face, so such growth may be false. As the precursor lands, a ligand already lets go of much of its hold on the metal, so its binding includes that, and its first barriers aren't those of the whole molecule. Whether a search finds such a form is partly chance, and can make similar precursors' binding differ by over 2 eV. The precursor's carbon has no sink in the model's main runs, so any that stays shuts the face, and limits the growth by assumption. A lack of deposition by the precursor alone, or a window's upper end, is therefore no sign that it's stable. In the other limit, if its carbon can also become graphite with no barrier, which may be too easy, the precursor alone first goes on depositing at 125 °C in rev-vdW-DF2. Only bare C atoms and chains become graphite, so any other fragments can jam the face, and delay that by over 100 K. Growth counts as self-limited at 150 to 175 °C in optB88-vdW, though it's unlimited at a lower temperature. Only thresholds tell the two apart, so it may still rise in step with the dose. Growth counts as self-limited at 175 °C in rev-vdW-DF2, but may not be saturated, since at up to 100 K less the deposit rises steeply with a longer dose. In rev-vdW-DF2 at 175 to 275 °C a dose converts or removes nearly all of the main solid in the one layer within reach, so with a deeper reach it might go on. Near or below the simulated amounts of Si*, DFT's layers rebuild the face or react, so their saturation is unsure, and a real face may go on reacting.", "rev-vdW-DF2": {"outcomes": {"50 to 125 °C": "self-limited growth, off the film's composition, with solid C favoured", "150 °C": "growth, off the film's composition, with solid C favoured; the deposit rises steeply with a longer dose of Ni(CH2CHCH2)2, to several layers", "175 °C": "self-limited growth, off the film's composition, with solid C favoured; a dose converts or removes nearly all of the main solid within reach, so the amounts may depend on that assumed depth", "200 to 275 °C": "unlimited growth, off the film's composition, with solid C favoured; a dose converts or removes nearly all of the main solid within reach, so the amounts may depend on that assumed depth", "300 to 650 °C": "unlimited growth, off the film's composition, with solid C favoured"}, "°C": [100, 150, 200, 250, 300, 350, 400], "Ni in a cycle": [0.78, 6.8, 45, 80, 510, 7500, 93000], "Si in a cycle": [1.6, 14, 89, 160, 1000, 15000, 190000], "Ni from the precursor alone, with no sink for its carbon": [0, 0.32, 1.7, 21, 460, 180000, 170000], "the same if its residues can form solids": [0, 0.43, 2.7, 23, 500, 180000, 170000], "Ni from the precursor alone, if its residues can form solids, and its carbon graphite, with no barrier": [0, 1.9, 5.6, 45, 750, 180000, 170000], "atoms a nm² in a cycle with longer doses of Ni(CH2CHCH2)2": {"150 °C": {"times as long": [1, 10, 100], "Ni": [6.8, 30, 53], "Si": [14, 61, 110]}}, "C left in broken ligands by its first dose": [8.7, 2.9, 3.9, 4.0, 5.6, 3.9, 7.3]}, "r²SCAN+rVV10": {"outcomes": {"50 to 75 °C": "no growth of Ni2Si, with solid C favoured", "100 to 125 °C": "self-limited growth, off the film's composition, with solid C favoured", "150 to 175 °C": "growth, off the film's composition, with solid C favoured; the deposit rises steeply with a longer dose of Ni(CH2CHCH2)2, to several layers", "200 to 325 °C": "unlimited growth, off the film's composition, with solid C favoured; a dose converts or removes nearly all of the main solid within reach, so the amounts may depend on that assumed depth", "350 to 650 °C": "unlimited growth, off the film's composition, with solid C favoured"}, "°C": [100, 150, 200, 250, 300, 350, 400], "Ni in a cycle": [0.41, 5.0, 43, 96, 390, 3000, 23000], "Si in a cycle": [0.81, 10, 86, 190, 780, 6000, 46000], "Ni from the precursor alone, with no sink for its carbon": [0.0054, 0.42, 0.83, 12, 260, 2900, 23000], "the same if its residues can form solids": [0.0053, 0.43, 0.97, 15, 280, 3200, 25000], "Ni from the precursor alone, if its residues can form solids, and its carbon graphite, with no barrier": [0, 1.8, 7.5, 56, 620, 5600, 170000], "atoms a nm² in a cycle with longer doses of Ni(CH2CHCH2)2": {"150 °C": {"times as long": [1, 10, 100], "Ni": [5.0, 19, 63], "Si": [10, 38, 130]}, "175 °C": {"times as long": [1, 10, 100], "Ni": [13, 50, 140], "Si": [26, 100, 290]}}, "C left in broken ligands by its first dose": [9.0, 8.6, 6.1, 5.7, 10, 8.8, 7.0], "at_75_°C_where_the_cycles_give_no_growth": {"left_on_each_nm2": {"Si*": 15, "CH3NC*": 5.8}}}, "optB88-vdW": {"outcomes": {"50 °C": "no growth of Ni2Si, with solid C favoured", "75 to 100 °C": "self-limited growth, off the film's composition, with solid C favoured", "125 °C": "unlimited growth, off the film's composition, with solid C favoured", "150 to 175 °C": "self-limited growth, off the film's composition, with solid C favoured", "200 °C": "growth, off the film's composition, with solid C favoured; the deposit rises steeply with a longer dose of Ni(CH2CHCH2)2, to several layers", "225 to 300 °C": "unlimited growth, off the film's composition, with solid C favoured; a dose converts or removes nearly all of the main solid within reach, so the amounts may depend on that assumed depth", "325 to 650 °C": "unlimited growth, off the film's composition, with solid C favoured"}, "°C": [100, 150, 200, 250, 300, 350, 400], "Ni in a cycle": [0.72, 3.9, 12, 57, 1200, 23000, 170000], "Si in a cycle": [1.4, 7.8, 24, 120, 2300, 46000, 190000], "Ni from the precursor alone, with no sink for its carbon": [0, 0.13, 0.018, 0.028, 950, 180000, 170000], "Ni from the precursor alone, if its residues can form solids, and its carbon graphite, with no barrier": [0, 2.5, 4.7, 73, 2000, 180000, 170000], "atoms a nm² in a cycle with longer doses of Ni(CH2CHCH2)2": {"175 °C": {"times as long": [1, 10, 100], "Ni": [5.7, 18, 55], "Si": [11, 37, 110]}, "200 °C": {"times as long": [1, 10, 100], "Ni": [12, 47, 110], "Si": [24, 94, 220]}}, "C left in broken ligands by its first dose": [8.6, 1.5, 2.4, 2.5, 6.8, 4.2, 6.0], "at_50_°C_where_the_cycles_give_no_growth": {"left_on_each_nm2": {"Si*": 15, "CH3NC*": 5.7}}}, "RPBE": {"outcomes": {"50 °C": "self-limited growth, off the film's composition, with solid C favoured", "75 °C": "self-limited growth, off the film's composition", "100 to 225 °C": "unlimited growth, off the film's composition, with solid C favoured", "250 to 400 °C": "unlimited growth, with solid C favoured", "425 to 625 °C": "unlimited growth", "650 °C": "unlimited growth, with solid C favoured"}, "°C": [100, 150, 200, 250, 300, 350, 400], "Ni in a cycle": [3.0, 3.9, 4.3, 35000, 130000, 170000, 170000], "Si in a cycle": [5.6, 6.3, 7.2, 13000, 53000, 100000, 100000], "Ni from the precursor alone, with no sink for its carbon": [8.0, 230, 4000, 35000, 130000, 170000, 170000], "Ni from the precursor alone, if its residues can form solids, and its carbon graphite, with no barrier": [8.0, 230, 4000, 35000, 130000, 180000, 170000], "C left in broken ligands by its first dose": [6.3, 0.59, 0.0096, 0.04, 0.19, 0.79, 0.3]}, "rev-vdW-DF2, if every adsorbate crowds every other": {"50 °C": "unlimited growth", "75 °C": "unlimited growth, off the film's composition, with solid Si3N4 favoured", "100 to 125 °C": "growth, with solid Si3N4 favoured; the deposit rises steeply with a longer dose of Ni(CH2CHCH2)2, to several layers", "150 to 325 °C": "no growth of Ni2Si", "350 to 650 °C": "unlimited growth, off the film's composition, with solid C favoured"}}, "one_simulated_cycle": {"about": "Cycle 100 of rev-vdW-DF2's simulation at 125 °C, on each nm². Only the largest amounts are given.", "doses": [{"dose": "Ni(CH2CHCH2)2", "gases_given_off_less_taken_up": {"CH3CHCH2(g)": 5.7, "Ni(CH2CHCH2)2(g)": -4.3, "CH2CCH2(g)": 0.56, "HCN(g)": 0.023, "C2H2(g)": 0.014}, "left_after_its_purge": {"Si*": 6.8, "CHNC*": 4.3, "SiCH2CHCH2*": 1.7, "CH2CHCH*": 0.57, "CN*": 0.47, "CH2CHCH2*": 0.061}, "change_in_solids": {"NiSi2(s)": 2.6, "NiSi(s)": 1.7}}, {"dose": "SiH3N(CH3)2", "gases_given_off_less_taken_up": {"H2(g)": 15, "SiH3N(CH3)2(g)": -8.6, "CH3NCH2(g)": 7.2, "CH3CHCH2(g)": 2.7, "HCN(g)": 1.3, "CH2CCH2(g)": 0.056, "CH4(g)": 0.038}, "left_after_its_purge": {"Si*": 15, "CH3NC*": 2.2, "CHNC*": 1.9, "CN*": 0.51, "CH2NC*": 0.16}, "change_in_solids": {"NiSi2(s)": 1.7, "NiSi(s)": -1.7}}]}, "simulated_window_up_to_400_°C": {"rev-vdW-DF2": "none", "r²SCAN+rVV10": "none", "optB88-vdW": "none", "RPBE": "none", "agreement": "No functional has one.", "rev-vdW-DF2, if every adsorbate crowds every other": "none", "self-limited growth, without the window's other conditions": {"rev-vdW-DF2": "50 to 125 and 175 °C", "r²SCAN+rVV10": "100 to 125 °C", "optB88-vdW": "75 to 100 and 150 to 175 °C", "RPBE": "50 to 75 °C"}}}